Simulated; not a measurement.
{"formula": "AuIn2", "space_group": "Fm-3m", "property": "core-level binding energy in X-ray photoemission", "of": {"line": "In 3d5/2"}, "method": {"name": "HSE06 without the valence electrons' spin–orbit coupling, with a core electron lifted to the Fermi level on one atom in a supercell of 24 atoms, and the valence electrons relaxed (ΔSCF)", "program": "dft", "known_error": "In our tests without moments, this calculation in HSE06 put 15 measured lines of elements past Ti too low by 0.4 to 2.8 eV, so only differences between one element's crystals should be set against measurements."}, "notes": ["The energies are the calculation's own, with no measured line to set their scale. In the supercell, the DFT code's search for a lower state of the electrons was off. Satellites, vibrations and surfaces are left out."], "values": {"binding_energy_from_the_fermi_level_eV": 441.63, "counted_from": "the Fermi level"}, "structure": {"cell": {"a": 6.571}, "sites": [["Au", "4a", 0, 0, 0], ["In", "8c", 0.25, 0.25, 0.25]], "relaxed_in": "r²SCAN", "starting_structure": "a measured one from the Crystallography Open Database"}, "ground_state": {"method": "r²SCAN", "program": "dft", "energy_above_hull_meV_per_atom": 0, "magnetic_order": "none"}, "notes_on_the_results": {"notes": ["The same calculation in plain r²SCAN gives 444.01 eV. Part of that difference is the core's own, and alike in all of the element's crystals.", "The energies include +0.08 eV, by which a finer search of the k-points moves their zero in the ground state's own functional."]}, "run_times": {"this_property": ["HSE06 single point (3 atoms, 8×8×8 k-mesh): 18 s on 16 vCPUs (AMD EPYC).", "HSE06 ΔSCF core-level binding energy from a ground state and a spin-polarised core-hole run (24 atoms, 4×4×4 k-mesh): 11 min on 16 vCPUs (AMD EPYC).", "r²SCAN single point (3 atoms, 8×8×8 k-mesh): 4 s on 4 vCPUs (AMD EPYC).", "r²SCAN ΔSCF core-level binding energy from a ground state and a spin-polarised core-hole run (24 atoms, 4×4×4 k-mesh): 43 s on 16 vCPUs (AMD EPYC).", "Together these used 3.1 vCPU-hours."]}}